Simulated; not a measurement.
{"formula": "BaRhZnIn", "space_group": "R3m", "property": "relaxed structure and formation energy", "method": {"name": "r²SCAN", "program": "dft", "known_error": "On alloys and other crystals with few anions or none in our tests, it missed measured formation enthalpies by 0.05 eV per atom and volumes by 1.5% on average. Its competing phases and elements may have used any of our builds. Put on one zero, their energies agreed within 0.13 meV per atom in nine of ten, but about one magnetic run in fifty ended in another state."}, "notes": ["A learned potential took the relaxation's first steps, and DFT finished it. No distortion of lower symmetry was looked for, except any that an order of spins or orbitals brings, so the crystal may be unstable against one.", "The hull is built from a list of measured and predicted phases of these elements, in the same method. Most of those were relaxed by a learned potential and then loosely by DFT, which in a few left the potential's cell as it was.", "In our tests the cohesive energies of 22 transition metals missed by 0.4 eV per atom on average, and a compound carries its elements' errors in proportion.", "The states at the Fermi level are averaged over about 0.1 eV.", "The formation energy is relative to bcc Ba, fcc Rh, hcp Zn and tetragonal In.", "Our list of phases has no other structure of this formula, so none was compared."], "structure": {"cell": {"a": 4.44, "c": 18.409}, "sites": [["Ba", "3a", 0, 0, 0], ["Rh", "3a", 0, 0, 0.2024], ["Zn", "3a", 0, 0, 0.5371], ["In", "3a", 0, 0, 0.8086]], "relaxed_in": "r²SCAN", "before_relaxation": {"source": "a calculated one from the Alexandria database", "space_group": "R3m", "cell": {"a": 4.49, "c": 18.403}, "sites": [["Ba", "3a", 0, 0, 0], ["Rh", "3a", 0, 0, 0.2021], ["Zn", "3a", 0, 0, 0.5392], ["In", "3a", 0, 0, 0.8069]]}}, "values": {"formation_energy_eV_per_atom": -0.423, "energy_above_hull_meV_per_atom": 88, "cohesive_energy_eV_per_atom": 3.26, "band_gap_eV": 0.0, "states_at_fermi_level_per_eV_per_atom": 0.83, "unenhanced_sommerfeld_coefficient_mJ_per_K2_per_mol_of_atoms": 1.96, "density_g_per_cm3": 6.66, "volume_Å3_per_atom": 26.19, "magnetic_order": "none", "dimensions_of_bonding": 3, "is_polar": true, "nearest_neighbours_Å": {"Rh–Zn": 2.56, "Rh–In": 2.79, "Ba–Zn": 3.5}, "neighbours": {"Ba": "3 Zn at 3.50 Å, 4 Rh (3 at 3.52 and 1 at 3.73 Å) and 4 In (1 at 3.52 and 3 at 3.66 Å)", "Rh": "3 Zn at 2.56 Å, 3 In at 2.79 Å and 4 Ba (3 at 3.52 and 1 at 3.73 Å)", "Zn": "3 Rh at 2.56 Å, 3 In at 2.80 Å and 3 Ba at 3.50 Å", "In": "3 Rh at 2.79 Å, 3 Zn at 2.80 Å and 4 Ba (1 at 3.52 and 3 at 3.66 Å)"}, "lowest_mixture_of_other_formulas": [{"formula": "Rh3Zn4", "space_group": "R-3", "share_of_atoms": 0.328, "formation_energy_eV_per_atom": -0.451, "structure_is_from": "Alexandria"}, {"formula": "BaIn", "space_group": "Cmcm", "share_of_atoms": 0.312, "formation_energy_eV_per_atom": -0.579, "structure_is_from": "the Materials Project"}, {"formula": "BaRhIn2", "space_group": "Cmcm", "share_of_atoms": 0.188, "formation_energy_eV_per_atom": -0.59, "structure_is_from": "the Materials Project"}, {"formula": "Ba3Rh4Zn4", "space_group": "I-43m", "share_of_atoms": 0.172, "formation_energy_eV_per_atom": -0.416, "structure_is_from": "OQMD"}], "energy_above_that_mixture_meV_per_atom": 88}, "notes_on_the_results": {"notes": ["No lower state came from starting with parallel or opposed spins."]}, "run_times": {"relaxation_and_ground_state": ["The learned potential PET-MAD, first guess at the structure, which DFT may not use (4 atoms): 9 s on 4 vCPUs (AMD EPYC).", "r²SCAN single point, 9 runs: from 5 s (4 atoms, 338 k-points, light settings) to 18 s (8 atoms, 169 k-points, spin-polarised, light settings) on 4 vCPUs, summing to 1.8 min.", "r²SCAN single point (8 atoms, 196 k-points, spin-polarised, light settings): 10 s on 16 vCPUs (Intel Xeon).", "r²SCAN relaxation (4 atoms, 392 k-points, 6 steps): 12 s on 4 vCPUs (AMD EPYC).", "r²SCAN relaxation (4 atoms, 2,646 k-points, 6 steps): 21 s on 16 vCPUs (AMD EPYC).", "r²SCAN single point with band energies (4 atoms, 500 k-points, bands at 278 k-points): 24 s on 4 vCPUs (Intel Xeon).", "Together these used 18 vCPU-minutes."]}}